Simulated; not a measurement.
{"formula": "K2Pd2NpSe4", "space_group": "C2/m", "property": "electric field gradients and quadrupole couplings", "method": {"name": "r²SCAN+rVV10", "program": "dft", "known_error": "In our tests on 74 crystals, none a known magnet or with a U, 83 quadrupole couplings lay typically 10% from the measured ones, but small ones can be far off, and in four salts with nearly degenerate d orbitals Fe's Mössbauer splittings were mostly 1.6 to 3 times too large."}, "notes": ["The gradients are for atoms at rest. Vzz is the tensor's principal value of largest size. A coupling is the size of eQVzz/h, for the isotope's tabulated quadrupole moment Q (Stone, IAEA, INDC(NDS)-0833, 2021). A site's number counts its element's sites in the structure's order.", "Spin–orbit coupling is left out, which can move the gradients at and beside Np. In our tests it moved some heavy elements' by next to nothing, and Bi's in Bi₂Se₃ by over half.", "The gradients are those of the magnetic state, whose order, uneven filling of the orbitals or slight distortion can give a site a gradient or an asymmetry that the structure's symmetry forbids. Where it makes a site's atoms differ, the largest is given. An NQR line leaves out the hyperfine field of that order, which would split it.", "The remaining notes are on the crystal's structure and ground state.", "A partly filled 5f shell has several states in r²SCAN, and a calculation can end in one that is up to 0.1 eV per atom above the lowest, with another gap and another ranking of the magnetic orders. In our tests, r²SCAN's volumes for metals with moments on uranium, plutonium or americium ran from 6% too small to 15% too large.", "The ground state's moments on neptunium are the spins alone, without the orbital moments that spin–orbit coupling brings. The real moments on neptunium, and their order, may be quite different, and in many such metals they vanish.", "DFT can miss strong correlation in the 5f bands of neptunium, so the real states at the Fermi level may be quite different.", "r²SCAN+rVV10 can give a metal moments that are too large, or that the real one lacks, and can choose the wrong order."], "caution": "Some of these results are doubtful; see the notes after them.", "values": {"sites": {"K": {"Vzz_1e21_V_per_m2": -1.02, "asymmetry": 0.52, "Vzz_axis": "at 55° to its shortest bond (to Se)", "isotope": "39K", "quadrupole_coupling_size_MHz": 1.49, "highest_NQR_line_MHz": 0.777}, "Pd": {"Vzz_1e21_V_per_m2": null}, "Np": {"Vzz_1e21_V_per_m2": null}, "Se1": {"Vzz_1e21_V_per_m2": -20.4, "asymmetry": 0.44}, "Se2": {"Vzz_1e21_V_per_m2": 11.3, "asymmetry": 0.19}}}, "structure": {"cell": {"a": 15.046, "b": 4.114, "c": 7.806, "beta": 109.96}, "sites": [["K", "4i", 0.1311, 0, 0.5711], ["Pd", "4i", 0.3106, 0, -0.0069], ["Np", "2a", 0, 0, 0], ["Se", "4i", 0.198, 0, 0.1906], ["Se", "4i", 0.4857, 0, 0.2416]], "relaxed_in": "r²SCAN+rVV10", "starting_structure": "a calculated one from the Alexandria database"}, "ground_state": {"method": "r²SCAN+rVV10", "program": "dft", "energy_above_hull_meV_per_atom": 66, "magnetic_order": "ferromagnetic", "kind_of_order_is_decided_in_this_method": false}, "notes_on_the_results": {"notes": ["In 10²¹ V/m², Vzz comes out as −8.49 (asymmetry 0.92) at Pd. That isn't given as a value, since it's what is left of large parts that cancel, on which our codes have disagreed.", "In 10²¹ V/m², Vzz comes out as +9.1 (asymmetry 0.60) at Np. That isn't given as a value, since the f shell may be partly filled, and this calculation can't be relied on for which of its orbitals are filled.", "At K, a coarser mesh of k-points changes the gradient by 10%.", "At Se1 and Se2, a coarser mesh of k-points may change the gradient by up to a quarter, or by 0.04 × 10²¹ V/m² where it is small.", "Where the asymmetry is near 1, Vzz's sign and axis say little."]}, "run_times": {"this_property": ["r²SCAN+rVV10 single point with electric field gradients, with its SCF unconverged, 2 runs (18 atoms, spin-polarised): 15 min (240 k-points) and 37 min (448 k-points) on 16 vCPUs (Intel Xeon).", "r²SCAN+rVV10 single point with electric field gradients, 2 runs (18 atoms, spin-polarised): 9.8 min (240 k-points) and 33 min (448 k-points) on 16 vCPUs (Intel Xeon).", "Together these used 25 vCPU-hours."]}}